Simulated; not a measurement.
{"formula": "Rb2MnCrS4", "space_group": "Fddd", "property": "band gap", "method": {"name": "HSE06, without phonons or spin–orbit coupling", "program": "dft", "known_error": "In our tests on 44 magnetic insulators of 3d metals, HSE06 missed the measured gap, mostly an edge of absorption, by 0.7 eV on average, and was usually too wide."}, "notes": ["Whether the gap is direct is judged in the zone of the magnetic cell, which is twice as large as the crystal's primitive cell and folds its bands.", "HSE06 can open a false gap in a magnetic chalcogenide, pnictide or intermetallic compound of V, Cr, Fe, Co or Ni that is really a metal, or make a real gap far too wide: in one of our tests three times the measured one.", "The remaining notes are on the crystal's structure and ground state.", "r²SCAN+rVV10 can choose the wrong magnetic order, or give one to a crystal that really has none."], "caution": "The crystal's structure or ground state is in some doubt; see the notes after the results.", "values": {"band_gap_eV": 1.9, "gap_type": "indirect, but nearly direct", "least_direct_gap_eV": 1.93}, "structure": {"origin_choice": 2, "cell": {"a": 5.649, "b": 13.296, "c": 23.068}, "sites": [["Rb", "16g", 0.125, 0.125, 0.446], ["Mn", "8a", 0.125, 0.125, 0.125], ["Cr", "8b", 0.125, 0.125, 0.625], ["S", "32h", 0.1002, 0.2795, 0.9287]], "relaxed_in": "r²SCAN+rVV10", "starting_structure": "a calculated one from the Alexandria database"}, "ground_state": {"method": "r²SCAN+rVV10", "program": "dft", "energy_above_hull_meV_per_atom": 49, "band_gap_eV": 0.74, "magnetic_order": "antiferromagnetic", "kind_of_order_is_decided_in_this_method": false}, "notes_on_the_results": {"notes": ["The remaining notes are on the crystal's structure and ground state.", "The magnetic order is undecided, since the lowest states are too close to rank with confidence."]}, "run_times": {"this_property": ["HSE06 single point with band energies (32 atoms, 10 k-points, bands at 7 k-points, spin-polarised): 77 s on 32 vCPUs (Intel Xeon)."]}}